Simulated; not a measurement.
{"formula": "CuAgIn", "space_group": "Pnma", "property": "electric field gradients and quadrupole couplings", "method": {"name": "r²SCAN", "program": "dft", "known_error": "In our tests on 74 crystals, 83 quadrupole couplings of various elements lay typically 10% from the measured ones, and within 25% four times in five, though small ones can be far off."}, "notes": ["The gradients are for atoms at rest. Vzz is the tensor's principal value of largest size. A coupling is the size of eQVzz/h, for the isotope's tabulated quadrupole moment Q (Stone, IAEA, INDC(NDS)-0833, 2021).", "Spin–orbit coupling is left out, which can move the gradients at and beside In. In our tests it moved some heavy elements' by next to nothing, and Bi's in Bi₂Se₃ by over half."], "caution": "Some of these results are doubtful; see the notes after them.", "values": {"sites": {"Cu": {"Vzz_1e21_V_per_m2": -1.91, "asymmetry": 0.19, "Vzz_axis": "along b", "isotope": "63Cu", "quadrupole_coupling_size_MHz": 10.2, "highest_NQR_line_MHz": 5.12}, "Ag": {"Vzz_1e21_V_per_m2": 3.89, "asymmetry": 0.67}, "In": {"Vzz_1e21_V_per_m2": 5.26, "asymmetry": 0.59, "isotope": "115In", "quadrupole_coupling_size_MHz": 98.3, "highest_NQR_line_MHz": 15.9}}}, "structure": {"cell": {"a": 5.596, "b": 4.406, "c": 8.225}, "sites": [["Cu", "4c", 0.2192, 0.25, 0.1128], ["Ag", "4c", 0.0307, 0.25, 0.7763], ["In", "4c", 0.2089, 0.25, 0.4345]], "relaxed_in": "r²SCAN", "starting_structure": "a calculated one from the Open Quantum Materials Database"}, "ground_state": {"method": "r²SCAN", "program": "dft", "energy_above_hull_meV_per_atom": 72, "magnetic_order": "none"}, "notes_on_the_results": {"notes": ["At Cu, a coarser mesh of k-points changes the gradient by 6%.", "By Löwdin's projections, Cu's d orbitals hold 9.79 electrons, and dxy + dx²−y² − (dxz + dyz)/2 − dz² is −0.01, with z along the axis of Vzz. These counts move charge from anions to cations, so they compare only between sites with like neighbours, and to about 0.03 electron. A positive imbalance makes Vzz more positive, but uneven p orbitals, which aren't counted, often outweigh it.", "At Ag and In, a coarser mesh of k-points may change the gradient by up to a quarter, or by 0.04 × 10²¹ V/m² where it is small."]}, "run_times": {"this_property": ["r²SCAN single point with electric field gradients, 2 runs (12 atoms): 18 s (450 k-points) and 41 s (924 k-points) on 16 vCPUs (Intel Xeon).", "r²SCAN single point (12 atoms, 450 k-points): 28 s on 16 vCPUs (Intel Xeon).", "Together these used 23 vCPU-minutes."]}}